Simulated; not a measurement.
{"title": "Condensation, on hydroxylated α-Al₂O₃(0001), with 15.3 bridging OH per nm²: first HfCl₄ binds at O–H and loses Cl as HCl; then H₂O replaces the grafted group's Cl with OH, releasing HCl (three times); and in this step the grafted group loses OH as H₂O to another O–H", "sort": "condensation", "process": "Steps of this sort occur in a film's cross-linking during atomic layer deposition. These molecules and this surface are one of many combinations that were calculated for comparison, and need not be a working process.", "equation": "O–H* + O–Hf(OH)₃* → (O)₂Hf(OH)₂* + H₂O", "notation": "A star marks what is bound to the surface. The atoms before a grafted atom count the surface's hydrogens that its ligands have taken, and it may be bonded to more.", "surface": "hydroxylated α-Al₂O₃(0001), with 15.3 bridging OH per nm², carrying the product of O–H* + HfCl₄ → O–HfCl₃* + HCl, and then of O–HfCl₃* + H₂O → O–HfCl₂(OH)* + HCl, and then of O–HfCl₂(OH)* + H₂O → O–HfCl(OH)₂* + HCl, and then of O–HfCl(OH)₂* + H₂O → O–Hf(OH)₃* + HCl. Its Hf atom is bonded to one O and two OH of the face's own", "molecules": ["HfCl₄, hafnium tetrachloride", "H₂O, water"], "series": [{"series": "on several surfaces: first HfCl₄ binds at X–H and loses Cl as HCl; then H₂O replaces the grafted group's Cl with OH, releasing HCl (three times); and in this step the grafted group loses OH as H₂O to another X–H", "what_changes": "the surface", "here": "hydroxylated α-Al₂O₃(0001), with 15.3 bridging OH per nm²"}, {"series": "on hydroxylated α-Al₂O₃(0001), with 15.3 bridging OH per nm²: first MCl₄ binds at O–H and loses Cl as HCl; then H₂O replaces the grafted group's Cl with OH, releasing HCl (three times); and in this step the grafted group loses OH as H₂O to another O–H", "what_changes": "the central atom M", "here": "Hf"}], "method": {"slab": "The slab was cut from the bulk crystal, with 4 Al–O₃–Al layers, of which the lowest is held. Each outer Al was replaced by three H. Its back is bare and relaxed. The cell has r²SCAN+rVV10's own lattice constants. For this record DFT relaxed all but the 35 held atoms of the slab's 160 (Al₄₉HfH₂₃O₈₇), in a periodic cell of 12.58 by 12.58 Å at 120° (1.37 nm²) that is 22.5 Å high.", "dft": "Plane-wave PAW DFT in our DFT code, with a cutoff of 540 eV (around which the plane waves fade out), the Γ point alone, Gaussian smearing of 0.01 eV and a dipole correction. Each gas is one molecule in a box, at the same cutoff. Structures were converged on r²SCAN+rVV10's own forces, to 0.03 eV/Å unless a doubt says otherwise, by our optimiser, in which a learned potential only chooses the next point. Each energy is then a single point with a search for lower electronic states, magnetic ones included. The values in HSE06-D3(BJ), rev-vdW-DF2, RPBE and ωB97M-V are such single points on r²SCAN+rVV10's structures, and not those methods' own minima or saddles. RPBE has no dispersion term, so can put a state that dispersion binds, as it does a large adsorbed molecule, far too high.", "search": "Paths were searched with the potential PET-MAD (PET-MAD-S 1.6, learned from r²SCAN without spin), with D3(BJ) added. From 30 choices of reacting atoms it relaxed 212 poses with the bonds half made, tried to climb from 32 of them to saddles, and drove the bonds from 20 other starts, and found 45 paths, repeats included. The choices were of these sorts: at an OH bonded to two Al and one Hf, with that group's own hydrogen; at an OH bonded to two Al, with that group's own hydrogen; at an OH bonded to two Al and one Hf, with the proton of a neighbour, an OH bonded to two Al; at an OH bonded to two Al and one Hf, with the proton of a neighbour, an OH bonded to two Al and one Hf; at an OH bonded to two Al, with the proton of a neighbour, an OH bonded to two Al. A second learned potential made 186 further searches for saddles. 9 of the lowest paths were then tried in DFT. The record gives one that runs downhill from the gas if there is one, and otherwise the lowest, preferring those without side reactions. Each saddle has a negative curvature in DFT, and was followed down on both sides. A lower path, or another reaction altogether, may exist. For the product, DFT also began from a like step's form, with this step's elements put in and relaxed on a learned potential.", "zero_point_terms": "They are harmonic, from the vibrations of 18 atoms at and around the reacting bonds, with all the others held. Each is for r²SCAN+rVV10's own states, and needn't suit a method whose value is between others.", "warnings": "The optimiser's points go through the program's interface for dynamics, which can warn of a trajectory's energy whenever the search jumps to an unrelated structure. A real change of electronic state at a given structure shows against its single point, and is then listed as a doubt."}, "known_errors": ["This sort of step hasn't been checked against measurements. Where 17 of our saddles' energies from the gas were set against experiments, mostly for small molecules on silicon and metals, r²SCAN+rVV10 was off by 0.38 eV on average (70% of their mean size), and too low in 16. On the same structures the error was 0.30 eV (55%) in rev-vdW-DF2, 0.28 eV (51%) in RPBE.", "In 97 random steps of this kind, searched with one potential, a second search with twice the tries found a path more than 0.1 eV lower, or one with no barrier, in 16, where barriers averaged 0.9 eV. Three slower ones hadn't ended, and neither search can find a mechanism that wasn't among its routes.", "On our structures, mostly of non-metals, VASP's single points repeated 133 of r²SCAN+rVV10's barriers to 0.008 eV on average (1% of their mean size), and 159 reaction energies to 0.012 eV (1%). A finer k-mesh moved such values by under 0.01 eV on average (under 1%), and by 0.17 eV at most.", "Energies are electronic ones, extrapolated to no smearing, with no zero-point, thermal or entropy terms and no spin–orbit coupling. They hold for this slab and coverage, and the slab's size wasn't varied for this case."], "doubts": ["Some of these results are doubtful; see the notes after them."], "reacting_bonds": {"site_and_mechanism": "at an OH bonded to two Al and one Hf, with the proton of a neighbour, an OH bonded to two Al", "bonds_to_form": ["H141–O158"], "bonds_to_break": ["O124–H141"], "pairs_that_the_search_drew_together": ["H147–O124"], "bonds_free_to_break_or_stay": ["Hf151–O158", "O128–H147"]}, "outcome": "One saddle was found on the path. The path's largest rise is from the surface before the step to the products apart.", "values": [{"quantity": "barrier", "definition": "The energy of the saddle less that of the surface before the step.", "eV": {"r²SCAN+rVV10": 0.65, "HSE06-D3(BJ)": 0.66, "rev-vdW-DF2": 0.56, "RPBE": 0.63, "ωB97M-V": 0.71}, "agreement": "The slab's 4 methods with dispersion span 0.15 eV, or 23% of r²SCAN+rVV10's value.", "zero_point_term_to_add_eV": {"r²SCAN+rVV10": -0.11}}, {"quantity": "reverse barrier", "definition": "The energy of the saddle less that of the path's end.", "eV": {"r²SCAN+rVV10": 0.36, "HSE06-D3(BJ)": 0.37, "rev-vdW-DF2": 0.3, "RPBE": 0.33, "ωB97M-V": 0.39}, "agreement": "The slab's 4 methods with dispersion span 0.09 eV, or 25% of r²SCAN+rVV10's value.", "zero_point_term_to_add_eV": {"r²SCAN+rVV10": -0.13}}, {"quantity": "largest rise", "definition": "Each method's own largest rise from one state to a later one, between the reactants and the products, among the states that it calculated. In r²SCAN+rVV10 it's from the surface before the step to the products apart.", "eV": {"r²SCAN+rVV10": 1.72, "HSE06-D3(BJ)": 1.62, "rev-vdW-DF2": 1.56, "RPBE": 1.11, "ωB97M-V": 1.72}, "agreement": "The slab's 4 methods with dispersion span 0.16 eV, or 9% of r²SCAN+rVV10's value.", "zero_point_term_to_add_eV": {"r²SCAN+rVV10": -0.1}}, {"quantity": "reaction energy", "definition": "The energy of the products apart less that of the surface before the step. It's negative where the step releases energy. The surface after was relaxed from this path's end, and may not be in its lowest form.", "eV": {"r²SCAN+rVV10": 1.72, "HSE06-D3(BJ)": 1.62, "rev-vdW-DF2": 1.56, "RPBE": 1.11, "ωB97M-V": 1.72}, "agreement": "The slab's 4 methods with dispersion agree on the sign, and span 0.16 eV, or 9% of r²SCAN+rVV10's value. RPBE, without dispersion, has the same sign as r²SCAN+rVV10.", "zero_point_term_to_add_eV": {"r²SCAN+rVV10": -0.1}}, {"quantity": "reaction energy to the lowest product found", "definition": "The same equation's energy, to the lowest product found, which DFT relaxed from a form that this or a like step had reached. This case's series take this value. In it O113 is bonded to H134, Al109, Al99 and Hf151; O132 is bonded to Al106, Al104 and Hf151; Hf151 is bonded to O132, O121, O152, O158 and O113.", "eV": {"r²SCAN+rVV10": 0.99, "HSE06-D3(BJ)": 0.91, "rev-vdW-DF2": 0.93, "RPBE": 0.61, "ωB97M-V": 1.01}, "agreement": "The slab's 4 methods with dispersion agree on the sign, and span 0.10 eV, or 10% of r²SCAN+rVV10's value. RPBE, without dispersion, has the same sign as r²SCAN+rVV10."}, {"quantity": "reaction energy before anything leaves", "definition": "The energy of the path's end less that of the surface before the step.", "eV": {"r²SCAN+rVV10": 0.29, "HSE06-D3(BJ)": 0.29, "rev-vdW-DF2": 0.26, "RPBE": 0.31, "ωB97M-V": 0.31}, "agreement": "The slab's 4 methods with dispersion agree on the sign, and span 0.05 eV, or 17% of r²SCAN+rVV10's value. RPBE, without dispersion, has the same sign as r²SCAN+rVV10.", "zero_point_term_to_add_eV": {"r²SCAN+rVV10": 0.02}}, {"quantity": "desorption energy of what leaves", "definition": "The energy of the products apart less that of the path's end. It includes the surface's relaxation afterwards, and no barrier to it was searched for.", "eV": {"r²SCAN+rVV10": 1.44, "HSE06-D3(BJ)": 1.33, "rev-vdW-DF2": 1.3, "RPBE": 0.8, "ωB97M-V": 1.4}, "agreement": "The slab's 4 methods with dispersion agree on the sign, and span 0.14 eV, or 10% of r²SCAN+rVV10's value. RPBE, without dispersion, has the same sign as r²SCAN+rVV10.", "zero_point_term_to_add_eV": {"r²SCAN+rVV10": -0.12}}], "rate_constants": {"about": "log₁₀ of rates in s⁻¹ over one saddle at one site, by harmonic transition-state theory. Each takes its method's energies, and r²SCAN+rVV10's quantum vibrations of the atoms that the zero-point terms cover, with those under 50 cm⁻¹ raised to that. The spread is that of the methods with dispersion. It isn't the whole error, since tunnelling, other paths, anharmonic motion and the other atoms' entropy are left out. None is given where a barrier is too low for the theory, or from a molecule that the method binds by under 3kT. They haven't been checked against measurements, and aren't rates of growth or etching.", "tables": [{"of": "From the surface before the step over the saddle. The products lie above this saddle, so the whole step can be far slower.", "rates": [{"celsius": 100, "log10_per_second": {"r²SCAN+rVV10": 5.6, "HSE06-D3(BJ)": 5.4, "rev-vdW-DF2": 6.7, "RPBE": 5.8, "ωB97M-V": 4.8}, "spread_in_decades": 1.9}, {"celsius": 200, "log10_per_second": {"r²SCAN+rVV10": 7.1, "HSE06-D3(BJ)": 7.0, "rev-vdW-DF2": 8.1, "RPBE": 7.3, "ωB97M-V": 6.5}, "spread_in_decades": 1.6}, {"celsius": 300, "log10_per_second": {"r²SCAN+rVV10": 8.2, "HSE06-D3(BJ)": 8.1, "rev-vdW-DF2": 8.9, "RPBE": 8.3, "ωB97M-V": 7.7}, "spread_in_decades": 1.2}, {"celsius": 400, "log10_per_second": {"r²SCAN+rVV10": 8.9, "HSE06-D3(BJ)": 8.8, "rev-vdW-DF2": 9.5, "RPBE": 9.0, "ωB97M-V": 8.4}, "spread_in_decades": 1.1}]}, {"of": "Backwards from the path's end over the saddle. The molecule can desorb instead, so this doesn't rank gases by how readily they react.", "rates": [{"celsius": 100, "log10_per_second": {"r²SCAN+rVV10": 9.8, "HSE06-D3(BJ)": 9.7, "rev-vdW-DF2": 10.6, "RPBE": 10.3, "ωB97M-V": 9.4}, "spread_in_decades": 1.2}, {"celsius": 200, "log10_per_second": {"r²SCAN+rVV10": 10.5, "HSE06-D3(BJ)": 10.4, "rev-vdW-DF2": 11.2, "RPBE": 10.9, "ωB97M-V": 10.2}, "spread_in_decades": 1.0}, {"celsius": 300, "log10_per_second": {"r²SCAN+rVV10": 11.0, "HSE06-D3(BJ)": 10.9, "rev-vdW-DF2": 11.6, "RPBE": 11.3, "ωB97M-V": 10.8}, "spread_in_decades": 0.8}, {"celsius": 400, "log10_per_second": {"r²SCAN+rVV10": 11.3, "HSE06-D3(BJ)": 11.3, "rev-vdW-DF2": 11.8, "RPBE": 11.6, "ωB97M-V": 11.1}, "spread_in_decades": 0.7}]}]}, "states": {"about": "All of these are r²SCAN+rVV10's, unless a key names another method. An atom's number is its place in the cell, and a bonded neighbour is any atom within about 1.3 times the sum of the covalent radii, which at a saddle can be a mere contact. Energies count from the surface before the step, with any arriving gas far away. An imaginary wavenumber is from DFT's curvature along a direction that the optimiser's model gave, so its size is a lower limit. Stiff vibrations are the harmonic ones above 1300 cm⁻¹, of the atoms around the reacting bonds alone. A slab's gap and edges are those of the whole thin slab at its k-points, surface states and underside included, so they aren't the material's own. Where a molecule has no bound empty level, its LUMO is a state of its box. The dipole is the whole cell's, and is positive where its positive end is on top.", "in_order": [{"state": "the surface before the step", "is": "a minimum", "energy_eV": 0.0, "lengths_Å": {"H141–O158": 2.61, "O124–H141": 0.96, "H147–O124": 2.01, "Hf151–O158": 1.99, "O128–H147": 0.98}, "stiff_vibrations_per_cm": [3475, 3483, 3875, 3878, 3880, 3899], "bonded_neighbours_Å": {"O124": "H141 0.96, Al110 1.80, Al103 1.93", "O128": "H147 0.98, Al109 1.87, Al100 2.02, Hf151 2.25", "H141": "O124 0.96", "H147": "O128 0.98", "Hf151": "O158 1.99, O152 1.99, O121 2.02, O155 2.02, O128 2.25, O114 2.33", "O158": "H160 0.96, Hf151 1.99"}, "bader_charges_e": {"O124": -1.45, "O128": -1.49, "H141": 0.59, "H147": 0.64, "Hf151": 2.73, "O158": -1.27}, "gap_eV": {"r²SCAN+rVV10": 5.08, "HSE06-D3(BJ)": 5.82}, "band_edges_from_the_vacuum_eV": {"r²SCAN+rVV10": {"highest_filled": -5.93, "lowest_empty": -0.85}, "HSE06-D3(BJ)": {"highest_filled": -6.7, "lowest_empty": -0.89}}, "dipole_e_Å": 0.56}, {"state": "the path's start", "is": "a minimum", "energy_eV": 0.0, "lengths_Å": {"H141–O158": 2.59, "O124–H141": 0.96, "H147–O124": 2.01, "Hf151–O158": 1.99, "O128–H147": 0.98}}, {"state": "the saddle", "is": "a saddle", "energy_eV": 0.65, "lengths_Å": {"H141–O158": 1.79, "O124–H141": 0.99, "H147–O124": 1.11, "Hf151–O158": 2.07, "O128–H147": 1.42}, "angles_deg": {"O124–H141–O158": 142, "Hf151–O158–H141": 108}, "imaginary_wavenumber_per_cm": 362, "stiff_vibrations_per_cm": [1549, 1779, 3252, 3509, 3864, 3897, 3904], "bonded_neighbours_Å": {"O124": "H141 0.99, H147 1.11, Al110 1.89, Al103 2.21", "O128": "Al109 1.84, Al100 1.94, Hf151 2.13", "H141": "O124 0.99", "H147": "O124 1.11", "Hf151": "O152 1.99, O121 2.03, O155 2.04, O158 2.07, O128 2.13, O114 2.31", "O158": "H160 0.96, Hf151 2.07"}, "bader_charges_e": {"O124": -1.41, "O128": -1.54, "H141": 0.64, "H147": 0.65, "Hf151": 2.74, "O158": -1.28}, "gap_eV": {"r²SCAN+rVV10": 4.97, "HSE06-D3(BJ)": 5.71}, "dipole_e_Å": 0.68}, {"state": "the path's end", "is": "a minimum", "energy_eV": 0.29, "lengths_Å": {"H141–O158": 1.01, "O124–H141": 1.64, "H147–O124": 0.98, "Hf151–O158": 2.29, "O128–H147": 2.12}, "stiff_vibrations_per_cm": [1685, 2948, 3503, 3509, 3792, 3865, 3960], "bonded_neighbours_Å": {"O124": "H147 0.98, Al110 1.83, Al103 1.97", "O128": "Al109 1.81, Al100 1.93, Hf151 2.02", "H141": "O158 1.01", "H147": "O124 0.98", "Hf151": "O152 1.96, O121 1.96, O128 2.02, O155 2.07, O114 2.27, O158 2.29", "O158": "H160 0.96, H141 1.01, Hf151 2.29"}, "bader_charges_e": {"O124": -1.48, "O128": -1.55, "H141": 0.65, "H147": 0.63, "Hf151": 2.72, "O158": -1.24}, "gap_eV": {"r²SCAN+rVV10": 4.88, "HSE06-D3(BJ)": 5.57}, "dipole_e_Å": 0.84}, {"state": "the surface after the step", "is": "a minimum", "lengths_Å": {"H147–O124": 0.97, "O128–H147": 2.18}, "stiff_vibrations_per_cm": [3469, 3640, 3880, 3968], "bonded_neighbours_Å": {"O124": "H147 0.97, Al110 1.79, Al103 1.91", "O128": "Al109 1.81, Al100 1.93, Hf151 2.01", "H147": "O124 0.97", "Hf151": "O121 1.90, O152 1.96, O128 2.01, O155 2.04, O114 2.22"}, "bader_charges_e": {"O124": -1.5, "O128": -1.55, "H147": 0.63, "Hf151": 2.67}, "gap_eV": {"r²SCAN+rVV10": 4.84, "HSE06-D3(BJ)": 5.57}, "band_edges_from_the_vacuum_eV": {"r²SCAN+rVV10": {"highest_filled": -5.58, "lowest_empty": -0.74}, "HSE06-D3(BJ)": {"highest_filled": -6.33, "lowest_empty": -0.76}}, "dipole_e_Å": 0.83}, {"state": "the leaving gas", "is": "a molecule of H₂O", "lengths_Å": {"H141–O158": 0.96}, "stiff_vibrations_per_cm": [1642, 3812, 3914], "bonded_neighbours_Å": {"H141": "O158 0.96", "O158": "H160 0.96, H141 0.96"}, "bader_charges_e": {"H141": 0.57, "O158": -1.14}, "homo_lumo_gap_eV": {"r²SCAN+rVV10": 7.22, "HSE06-D3(BJ)": 7.97}}]}, "structures": {"about": "Positions in Å of the reacting groups and the atoms that hold them, with the vacuum along +z. The slab is periodic in its plane, so two bonded atoms may be printed a cell apart. The minima and saddles are r²SCAN+rVV10's.", "the path's start": "Al100 1.75 5.18 11.27; Al103 5.39 8.29 11.40; Al109 3.58 3.12 11.70; Al110 2.68 7.80 11.73; O114 1.54 6.67 12.64; O121 0.68 4.31 12.57; O124 4.21 7.30 12.54; O128 3.17 4.69 12.63; H141 4.38 7.34 13.49; H147 3.93 5.31 12.64; Hf151 1.61 4.97 14.23; O152 2.15 3.26 15.10; O155 -0.18 5.50 15.02; O158 2.77 6.26 15.21; H160 2.75 7.22 15.15", "the saddle": "Al100 1.75 5.17 11.28; Al103 5.43 8.29 11.35; Al109 3.57 3.21 11.74; Al110 2.64 7.80 11.69; O114 1.49 6.70 12.59; O121 0.65 4.31 12.60; O124 4.10 7.08 12.64; O128 3.15 4.79 12.58; H141 3.97 7.14 13.62; H147 3.91 5.99 12.54; Hf151 1.74 5.02 14.16; O152 2.14 3.34 15.15; O155 0.06 5.80 15.01; O158 3.10 6.35 14.97; H160 2.77 7.05 15.54", "the path's end": "Al100 1.78 5.17 11.27; Al103 5.40 8.30 11.40; Al109 3.56 3.19 11.75; Al110 2.70 7.78 11.70; O114 1.52 6.68 12.60; O121 0.59 4.28 12.64; O124 4.21 7.30 12.62; O128 3.09 4.71 12.61; H141 3.65 6.97 14.12; H147 4.43 6.35 12.53; Hf151 1.72 4.97 14.08; O152 2.07 3.51 15.34; O155 0.26 6.11 15.00; O158 3.14 6.58 14.90; H160 2.55 7.28 15.18"}, "notes_on_the_results": {"doubts": ["This path's product lies 0.7 eV above the lowest that was found in r²SCAN+rVV10, so the rise to it is this path's alone, and the step's may be far lower."]}, "run_times": ["search for the lowest product with the learned potential PET-MAD and D3(BJ), 5 runs (159 to 162 atoms): 407 to 888 s each on 16 vCPUs (AMD EPYC, Intel Xeon).", "first guesses at the step's saddles with the learned potential PET-MAD and D3(BJ), 5 runs (159 to 162 atoms): 363 to 830 s each on 16 vCPUs (AMD EPYC, Intel Xeon).", "relaxations with a learned potential, and not DFT, 5 runs (157 to 160 atoms): 14 to 56 s each on one shared H100.", "checks of the proposed structures with the learned potential PET-MAD and D3(BJ), 6 runs (159 to 162 atoms): 33 to 156 s each on 8 vCPUs (AMD EPYC, Intel Xeon).", "r²SCAN+rVV10 relaxation in our DFT code, with the learned potential PET-MAD choosing the steps, 28 runs (154 to 160 atoms): 35 to 132 s each on 16 vCPUs (AMD EPYC, AMD EPYC 9755, Intel Xeon).", "r²SCAN+rVV10 single point in our DFT code, with a search for lower electronic states, 33 runs (154 to 160 atoms): 46 to 489 s each on 16 vCPUs (AMD EPYC, Intel Xeon, Intel Xeon 6975P-C).", "r²SCAN+rVV10 relaxation of a molecule in our DFT code, with the learned potential PET-MAD choosing the steps, 3 runs (3 to 5 atoms): 12 to 47 s each on 8 vCPUs (AMD EPYC, Intel Xeon).", "r²SCAN+rVV10 single point of a molecule in our DFT code, with a search for lower electronic states, 3 runs (3 to 5 atoms): 12 to 31 s each on 8 vCPUs (AMD EPYC).", "relaxations with the learned potential PET-MAD and D3(BJ), 5 runs (157 to 160 atoms): 132 to 226 s each on 16 vCPUs (AMD EPYC, Intel Xeon).", "search for the step's paths with the learned potential PET-MAD and D3(BJ) (160 atoms): 4,434 s on 16 vCPUs (AMD EPYC).", "searches for saddles and their ends with a learned potential, and not DFT, 3 runs (160 atoms): 45 to 255 s each on one shared H100.", "turning groups about their bonds, with no energies: 2 s on 4 vCPUs (AMD EPYC).", "r²SCAN+rVV10 search for saddles and their ends in our DFT code, with the learned potential PET-MAD choosing the steps (160 atoms): 890 s on 16 vCPUs (AMD EPYC).", "rev-vdW-DF2 single point in our DFT code, with a search for lower electronic states, 2 runs (157 to 160 atoms): 57 to 88 s each on 16 vCPUs (Intel Xeon, Intel Xeon 6975P-C).", "RPBE single point in our DFT code, with a search for lower electronic states, 2 runs (157 to 160 atoms): 37 to 108 s each on 16 vCPUs (Intel Xeon, Intel Xeon 6975P-C).", "HSE06-D3(BJ) single point in our DFT code, with a search for lower electronic states (157 atoms): 19 s on one H100.", "ωB97M-V single point in our DFT code, with a search for lower electronic states (157 atoms): 34 s on one H100.", "rev-vdW-DF2 single point of a molecule in our DFT code, with a search for lower electronic states (3 atoms): 10 s on 8 vCPUs (AMD EPYC).", "RPBE single point of a molecule in our DFT code, with a search for lower electronic states (3 atoms): 7 s on 8 vCPUs (AMD EPYC).", "HSE06-D3(BJ) single point of a molecule in our DFT code, with a search for lower electronic states (3 atoms): 11 s on 8 vCPUs (AMD EPYC).", "ωB97M-V single point of a molecule in our DFT code, with a search for lower electronic states (3 atoms): 32 s on 8 vCPUs (AMD EPYC).", "HSE06-D3(BJ) single point in our DFT code, with a search for lower electronic states (160 atoms): 997 s on 16 vCPUs (Intel Xeon).", "ωB97M-V single point in our DFT code, with a search for lower electronic states (160 atoms): 718 s on 16 vCPUs (AMD EPYC).", "rev-vdW-DF2 single points on 3 structures in our DFT code, with a search for lower electronic states (160 atoms): 341 s on 16 vCPUs (Intel Xeon).", "RPBE single points on 3 structures in our DFT code, with a search for lower electronic states (160 atoms): 120 s on 16 vCPUs (AMD EPYC).", "HSE06-D3(BJ) single points on 3 structures in our DFT code, with a search for lower electronic states (160 atoms): 2,160 s on 16 vCPUs (Intel Xeon).", "ωB97M-V single points on 3 structures in our DFT code, with a search for lower electronic states (160 atoms): 3,450 s on 16 vCPUs (Intel Xeon).", "r²SCAN+rVV10 force constants by finite differences in our DFT code, 4 runs (157 to 160 atoms): 956 to 1,883 s each on 16 vCPUs (AMD EPYC, Intel Xeon).", "r²SCAN+rVV10 force constants by finite differences in our DFT code (3 atoms): 35 s on 8 vCPUs (AMD EPYC)."]}